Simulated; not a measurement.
{"title": "Next cycle's ligand exchange, on β-Si₃N₄(0001) with 6.0 NH₂ and 6.0 NH per nm²: first HfCl₄ binds at N–H and loses Cl as HCl; then NH₃ replaces the grafted group's Cl with NH₂, releasing HCl (three times); and in this step Ti(NMe₂)₄ binds at the grafted group's N–H and loses NMe₂ as HNMe₂", "sort": "next cycle's ligand exchange", "process": "Steps of this sort occur in a precursor's half-cycle of atomic layer deposition. These molecules and this surface are one of many combinations that were calculated for comparison, and need not be a working process.", "equation": "Hf–N–H* + Ti(NMe₂)₄ → Hf–N–Ti(NMe₂)₃* + HNMe₂", "notation": "A star marks what is bound to the surface. The atoms before a grafted atom count the surface's hydrogens that its ligands have taken, and it may be bonded to more. NMe₂ is dimethylamido.", "surface": "β-Si₃N₄(0001) with 6.0 NH₂ and 6.0 NH per nm², carrying the product of N–H* + HfCl₄ → N–HfCl₃* + HCl, and then of N–HfCl₃* + NH₃ → N–HfCl₂(NH₂)* + HCl, and then of N–HfCl₂(NH₂)* + NH₃ → N–HfCl(NH₂)₂* + HCl, and then of N–HfCl(NH₂)₂* + NH₃ → N–Hf(NH₂)₃* + HCl. Its Hf atom is bonded to one N and two NH₂ of the face's own", "molecules": ["HfCl₄, hafnium tetrachloride", "NH₃, ammonia", "Ti(NMe₂)₄, tetrakis(dimethylamido)titanium (TDMAT)", "HNMe₂, dimethylamine"], "series": [{"series": "on β-Si₃N₄(0001) with 6.0 NH₂ and 6.0 NH per nm²: first HfCl₄ binds at N–H and loses Cl as HCl; then NH₃ replaces the grafted group's Cl with NH₂, releasing HCl (three times); and in this step TiL₄ binds at the grafted group's N–H and loses L as HL", "what_changes": "the ligand L", "here": "NMe₂"}, {"series": "on β-Si₃N₄(0001) with 6.0 NH₂ and 6.0 NH per nm², at a grafted M–NH₂: Ti(NMe₂)₄ binds at N–H and loses NMe₂ as HNMe₂", "what_changes": "the hydroxide or amide that is grafted beneath", "here": "Hf(NH₂)₃"}], "method": {"slab": "The slab was cut from the bulk crystal, with five atomic planes. Its lowest layers are held at the bulk's places, and their cut bonds are capped with H. Its top was annealed with the learned potential PET-MAD-S 1.6, and r²SCAN+rVV10 then chose among several forms. The cell has r²SCAN+rVV10's own lattice constants. The crystal's own narrow channels run straight through the slab, to its held back. For this record DFT relaxed all but the 60 held atoms of the slab's 168 (HfSi₄₅N₇₂H₅₀), in a periodic cell of 13.16 by 13.16 Å at 120° (1.50 nm²) that is 30 Å high.", "dft": "Plane-wave PAW DFT in our DFT code, with a cutoff of 510 eV (around which the plane waves fade out), the Γ point alone, Gaussian smearing of 0.01 eV and a dipole correction. Each gas is one molecule in a box, at the same cutoff. Structures were converged on r²SCAN+rVV10's own forces, to 0.03 eV/Å unless a doubt says otherwise, by our optimiser, in which a learned potential only chooses the next point. Each energy is then a single point with a search for lower electronic states, magnetic ones included. The values in HSE06-D3(BJ), rev-vdW-DF2, RPBE and ωB97M-V are such single points on r²SCAN+rVV10's structures, and not those methods' own minima or saddles. RPBE has no dispersion term, so can put a state that dispersion binds, as it does a large adsorbed molecule, far too high.", "search": "Paths were searched with the potential PET-MAD (PET-MAD-S 1.6, learned from r²SCAN without spin), with D3(BJ) added. From 8 choices of reacting atoms it relaxed 224 poses with the bonds half made, tried to climb from 32 of them to saddles, and drove the bonds from 20 other starts, and found 40 paths, repeats included. The choices were of these sorts: at an NH₂ bonded to one Hf, with that group's own hydrogen; at an NH₂ bonded to one Hf, with the proton of a neighbour, an NH₂ bonded to one Hf. A second learned potential made 192 further searches for saddles and relaxed 200 poses of the adsorbed gas. 7 of the lowest paths were then tried in DFT. The record gives one that runs downhill from the gas if there is one, and otherwise the lowest, preferring those without side reactions. Each saddle has a negative curvature in DFT, and was followed down on both sides. A lower path, or another reaction altogether, may exist. Any barrier between the gas and the path's start wasn't searched for in DFT.", "zero_point_terms": "They are harmonic, from the vibrations of 17 atoms at and around the reacting bonds, with all the others held. Each is for r²SCAN+rVV10's own states, and needn't suit a method whose value is between others. None is given for a value whose free molecule isn't wholly among those atoms.", "warnings": "The optimiser's points go through the program's interface for dynamics, which can warn of a trajectory's energy whenever the search jumps to an unrelated structure. A real change of electronic state at a given structure shows against its single point, and is then listed as a doubt."}, "known_errors": ["This sort of step missed our check against measurements. Against 4 measured apparent activation energies, of silanes with silica's OH and of water with Al–CH₃, with zero-point terms added, r²SCAN+rVV10 was off by 0.27 eV on average (31% of their mean size), and too low in 2. On the same structures the error was 0.26 eV (30%) in HSE06-D3(BJ), 0.28 eV (33%) in rev-vdW-DF2, 0.48 eV (56%) in RPBE. Of 5 differences over 0.3 eV between those cases, r²SCAN+rVV10 had the right sign in 3, and was off by 0.45 eV (55%) on average. One reference was measured in supercritical CO₂, and one is our slope through two measured rates. No barrier of a metal precursor, or on a nitride, was checked. As a rough test of energies, one molecule's ligand exchanges in r²SCAN+rVV10 released this share of a whole cycle's measured heat, which includes the film's condensation: 72% for Al₂O₃.", "In 97 random steps of this kind, searched with one potential, a second search with twice the tries found a path more than 0.1 eV lower, or one with no barrier, in 16, where barriers averaged 0.9 eV. Three slower ones hadn't ended, and neither search can find a mechanism that wasn't among its routes.", "On our structures, mostly of non-metals, VASP's single points repeated 133 of r²SCAN+rVV10's barriers to 0.008 eV on average (1% of their mean size), and 159 reaction energies to 0.012 eV (1%). A finer k-mesh moved such values by under 0.01 eV on average (under 1%), and by 0.17 eV at most.", "Energies are electronic ones, extrapolated to no smearing, with no zero-point, thermal or entropy terms and no spin–orbit coupling. They hold for this slab and coverage, and the slab's size wasn't varied for this case."], "doubts": ["Some of these results are doubtful; see the notes after them."], "reacting_bonds": {"site_and_mechanism": "at an NH₂ bonded to one Hf, with that group's own hydrogen", "bonds_to_form": ["H164–N171", "Ti169–N163"], "bonds_to_break": ["N163–H164"], "bonds_free_to_break_or_stay": ["Ti169–N171"]}, "outcome": "One saddle was found on the path.", "values": [{"quantity": "barrier", "definition": "The energy of the saddle less that of the adsorbed complex. The path itself starts 0.24 eV above the latter, and no barrier between those two was calculated.", "eV": {"r²SCAN+rVV10": 0.71, "HSE06-D3(BJ)": 0.71, "rev-vdW-DF2": 0.64, "RPBE": 0.57, "ωB97M-V": 0.86}, "agreement": "The slab's 4 methods with dispersion span 0.22 eV, or 31% of r²SCAN+rVV10's value.", "zero_point_term_to_add_eV": {"r²SCAN+rVV10": -0.08}}, {"quantity": "saddle's energy from the gas", "definition": "The energy of the saddle less that of the reactants apart. It's negative where the saddle lies below the gas's level.", "eV": {"r²SCAN+rVV10": -0.12, "HSE06-D3(BJ)": -0.11, "rev-vdW-DF2": 0.07, "RPBE": 1.78, "ωB97M-V": 0.0}, "agreement": "The slab's 4 methods with dispersion disagree on the sign, and span 0.19 eV, or 158% of r²SCAN+rVV10's value. RPBE, without dispersion, has the opposite sign to r²SCAN+rVV10."}, {"quantity": "reverse barrier", "definition": "The energy of the saddle less that of the path's end.", "eV": {"r²SCAN+rVV10": 0.78, "HSE06-D3(BJ)": 0.83, "rev-vdW-DF2": 0.76, "RPBE": 0.88, "ωB97M-V": 0.94}, "agreement": "The slab's 4 methods with dispersion span 0.18 eV, or 23% of r²SCAN+rVV10's value.", "zero_point_term_to_add_eV": {"r²SCAN+rVV10": -0.17}}, {"quantity": "largest rise", "definition": "Each method's own largest rise from one state to a later one, between the reactants and the products, among the states that it calculated. In r²SCAN+rVV10 it's from the adsorbed complex to the saddle.", "eV": {"r²SCAN+rVV10": 0.71, "HSE06-D3(BJ)": 0.71, "rev-vdW-DF2": 0.64, "RPBE": 1.78, "ωB97M-V": 0.86}, "agreement": "The slab's 4 methods with dispersion span 0.22 eV, or 31% of r²SCAN+rVV10's value.", "zero_point_term_to_add_eV": {"r²SCAN+rVV10": -0.08}}, {"quantity": "adsorption energy", "definition": "The energy of the adsorbed complex less that of the reactants apart. It's negative where the gas binds, before it reacts. Only places near the reacting sites were searched.", "eV": {"r²SCAN+rVV10": -0.83, "HSE06-D3(BJ)": -0.82, "rev-vdW-DF2": -0.57, "RPBE": 1.2, "ωB97M-V": -0.86}, "agreement": "The slab's 4 methods with dispersion agree on the sign, and span 0.29 eV, or 35% of r²SCAN+rVV10's value. RPBE, without dispersion, has the opposite sign to r²SCAN+rVV10."}, {"quantity": "reaction energy", "definition": "The energy of the products apart less that of the reactants apart. It's negative where the step releases energy. The surface after was relaxed from this path's end, and may not be in its lowest form.", "eV": {"r²SCAN+rVV10": -0.41, "HSE06-D3(BJ)": -0.55, "rev-vdW-DF2": -0.31, "RPBE": 0.29, "ωB97M-V": -0.45}, "agreement": "The slab's 4 methods with dispersion agree on the sign, and span 0.24 eV, or 59% of r²SCAN+rVV10's value. RPBE, without dispersion, has the opposite sign to r²SCAN+rVV10."}, {"quantity": "reaction energy to the lowest product found", "definition": "The same equation's energy, to the lowest product of a separate search over sites and conformers, which a learned potential proposed and DFT relaxed. No path to that product was calculated. This case's series take this value. Its route or site, before it relaxed: at an NH₂ on Hf, with the protons on and beside the graft free to move. In it N160 is bonded to H144, H161, Ti169 and Hf159; H162 is bonded to N166; N166 is bonded to H168, H162, Ti169 and Hf159; Ti169 is bonded to N189, N198, N180, N160 and N166.", "eV": {"r²SCAN+rVV10": -1.08, "HSE06-D3(BJ)": -1.12, "rev-vdW-DF2": -0.88, "RPBE": 0.0, "ωB97M-V": -1.18}, "agreement": "The slab's 4 methods with dispersion agree on the sign, and span 0.30 eV, or 28% of r²SCAN+rVV10's value."}, {"quantity": "reaction energy before anything leaves", "definition": "The energy of the path's end less that of the reactants apart.", "eV": {"r²SCAN+rVV10": -0.91, "HSE06-D3(BJ)": -0.94, "rev-vdW-DF2": -0.69, "RPBE": 0.9, "ωB97M-V": -0.94}, "agreement": "The slab's 4 methods with dispersion agree on the sign, and span 0.25 eV, or 27% of r²SCAN+rVV10's value. RPBE, without dispersion, has the opposite sign to r²SCAN+rVV10."}, {"quantity": "desorption energy of what leaves", "definition": "The energy of the products apart less that of the path's end. It includes the surface's relaxation afterwards, and no barrier to it was searched for.", "eV": {"r²SCAN+rVV10": 0.5, "HSE06-D3(BJ)": 0.38, "rev-vdW-DF2": 0.38, "RPBE": -0.61, "ωB97M-V": 0.49}, "agreement": "The slab's 4 methods with dispersion agree on the sign, and span 0.12 eV, or 24% of r²SCAN+rVV10's value. RPBE, without dispersion, has the opposite sign to r²SCAN+rVV10.", "zero_point_term_to_add_eV": {"r²SCAN+rVV10": -0.07}}], "rate_constants": {"about": "log₁₀ of rates in s⁻¹ over one saddle at one site, by harmonic transition-state theory. Each takes its method's energies, and r²SCAN+rVV10's quantum vibrations of the atoms that the zero-point terms cover, with those under 50 cm⁻¹ raised to that. The spread is that of the methods with dispersion. It isn't the whole error, since tunnelling, other paths, anharmonic motion and the other atoms' entropy are left out. None is given where a barrier is too low for the theory, or from a molecule that the method binds by under 3kT. They haven't been checked against measurements, and aren't rates of growth or etching.", "tables": [{"of": "From the adsorbed complex over the saddle. The molecule can desorb instead, so this doesn't rank gases by how readily they react.", "rates": [{"celsius": 100, "log10_per_second": {"r²SCAN+rVV10": 3.5, "HSE06-D3(BJ)": 3.4, "rev-vdW-DF2": 4.3, "RPBE": null, "ωB97M-V": 1.4}, "spread_in_decades": 2.9}, {"celsius": 200, "log10_per_second": {"r²SCAN+rVV10": 5.2, "HSE06-D3(BJ)": 5.2, "rev-vdW-DF2": 5.8, "RPBE": null, "ωB97M-V": 3.5}, "spread_in_decades": 2.3}, {"celsius": 300, "log10_per_second": {"r²SCAN+rVV10": 6.3, "HSE06-D3(BJ)": 6.3, "rev-vdW-DF2": 6.8, "RPBE": null, "ωB97M-V": 4.9}, "spread_in_decades": 1.9}, {"celsius": 400, "log10_per_second": {"r²SCAN+rVV10": 7.1, "HSE06-D3(BJ)": 7.1, "rev-vdW-DF2": 7.5, "RPBE": null, "ωB97M-V": 5.9}, "spread_in_decades": 1.6}]}, {"of": "Backwards from the path's end over the saddle. The molecule can desorb instead, so this doesn't rank gases by how readily they react.", "rates": [{"celsius": 100, "log10_per_second": {"r²SCAN+rVV10": 4.1, "HSE06-D3(BJ)": 3.6, "rev-vdW-DF2": 4.5, "RPBE": null, "ωB97M-V": 2.1}, "spread_in_decades": 2.4}, {"celsius": 200, "log10_per_second": {"r²SCAN+rVV10": 5.9, "HSE06-D3(BJ)": 5.5, "rev-vdW-DF2": 6.2, "RPBE": null, "ωB97M-V": 4.3}, "spread_in_decades": 1.9}, {"celsius": 300, "log10_per_second": {"r²SCAN+rVV10": 7.1, "HSE06-D3(BJ)": 6.8, "rev-vdW-DF2": 7.4, "RPBE": null, "ωB97M-V": 5.8}, "spread_in_decades": 1.6}, {"celsius": 400, "log10_per_second": {"r²SCAN+rVV10": 8.0, "HSE06-D3(BJ)": 7.7, "rev-vdW-DF2": 8.2, "RPBE": null, "ωB97M-V": 6.8}, "spread_in_decades": 1.4}]}]}, "notes": ["In the search for the lowest product the protons around the graft could move. So its bridging N usually keeps both its H atoms, with a neighbouring group having lost one instead, and the graft can gain a further bond to the surface. The equation shows neither."], "states": {"about": "All of these are r²SCAN+rVV10's, unless a key names another method. An atom's number is its place in the cell, and a bonded neighbour is any atom within about 1.3 times the sum of the covalent radii, which at a saddle can be a mere contact. Energies count from the surface before the step, with any arriving gas far away. An imaginary wavenumber is from DFT's curvature along a direction that the optimiser's model gave, so its size is a lower limit. Stiff vibrations are the harmonic ones above 1300 cm⁻¹, of the atoms around the reacting bonds alone. A slab's gap and edges are those of the whole thin slab at its k-points, surface states and underside included, so they aren't the material's own. Where a molecule has no bound empty level, its LUMO is a state of its box. The dipole is the whole cell's, and is positive where its positive end is on top.", "in_order": [{"state": "the surface before the step", "is": "a minimum", "lengths_Å": {"N163–H164": 1.01}, "stiff_vibrations_per_cm": [1556, 3492, 3576], "bonded_neighbours_Å": {"N163": "H165 1.01, H164 1.01, Hf159 2.09", "H164": "N163 1.01"}, "bader_charges_e": {"N163": -1.3, "H164": 0.34}, "gap_eV": {"r²SCAN+rVV10": 3.63, "HSE06-D3(BJ)": 4.18}, "band_edges_from_the_vacuum_eV": {"r²SCAN+rVV10": {"highest_filled": -4.54, "lowest_empty": -0.9}, "HSE06-D3(BJ)": {"highest_filled": -5.14, "lowest_empty": -0.95}}, "dipole_e_Å": 0.51}, {"state": "the arriving gas", "is": "a molecule of TiC₈H₂₄N₄", "lengths_Å": {"Ti169–N171": 1.91}, "bonded_neighbours_Å": {"Ti169": "N180 1.91, N198 1.91, N189 1.91, N171 1.91", "N171": "C172 1.44, C170 1.45, Ti169 1.91"}, "bader_charges_e": {"Ti169": 2.07, "N171": -1.22}, "homo_lumo_gap_eV": {"r²SCAN+rVV10": 3.47, "HSE06-D3(BJ)": 4.55}}, {"state": "the adsorbed complex", "is": "a minimum off the path, the lowest that was found with the gas whole, which may lie at another site", "energy_eV": -0.83, "lengths_Å": {"Ti169–N171": 1.95, "Ti169–N166": 2.31, "Ti169–H168": 2.67}, "bonded_neighbours_Å": {"N166": "H167 1.01, H168 1.02, Hf159 2.20, Ti169 2.31", "H168": "N166 1.02", "Ti169": "N171 1.95, N180 1.95, N198 1.96, N189 2.00, N166 2.31", "N171": "C172 1.44, C170 1.45, Ti169 1.95"}, "bader_charges_e": {"N166": -1.32, "H168": 0.36, "Ti169": 2.11, "N171": -1.19, "sum over the atoms from the gas": -0.07}, "gap_eV": {"r²SCAN+rVV10": 2.76, "HSE06-D3(BJ)": 3.42}, "dipole_e_Å": -0.09, "other_bonds_since_the_reactants": "N166–Ti169 formed"}, {"state": "the path's start", "is": "a minimum", "energy_eV": -0.59, "lengths_Å": {"H164–N171": 2.63, "Ti169–N163": 2.15, "N163–H164": 1.02, "Ti169–N171": 2.03}}, {"state": "the saddle", "is": "a saddle", "energy_eV": -0.12, "lengths_Å": {"H164–N171": 1.38, "Ti169–N163": 2.08, "N163–H164": 1.24, "Ti169–N171": 2.27}, "angles_deg": {"N163–H164–N171": 152, "Ti169–N171–H164": 64, "H164–N163–Ti169": 72, "N171–Ti169–N163": 71}, "imaginary_wavenumber_per_cm": 1100, "bonded_neighbours_Å": {"N163": "H165 1.02, H164 1.24, Ti169 2.08, Hf159 2.10", "H164": "N163 1.24, Ti169 2.07", "Ti169": "N198 1.90, N189 1.94, N180 1.96, N163 2.08, N171 2.27, H164 2.07", "N171": "C170 1.44, C172 1.44, Ti169 2.27"}, "bader_charges_e": {"N163": -1.46, "H164": 0.46, "Ti169": 2.12, "N171": -1.2}, "gap_eV": {"r²SCAN+rVV10": 2.71, "HSE06-D3(BJ)": 3.78}, "dipole_e_Å": 0.24}, {"state": "the path's end", "is": "a minimum", "energy_eV": -0.91, "lengths_Å": {"H164–N171": 1.02, "Ti169–N163": 1.93, "N163–H164": 2.34, "Ti169–N171": 2.55}, "bonded_neighbours_Å": {"N163": "H165 1.02, Ti169 1.93, Hf159 2.06", "H164": "N171 1.02", "Ti169": "N163 1.93, N198 1.93, N180 1.95, N189 1.96, N171 2.55", "N171": "H164 1.02, C170 1.46, C172 1.46, Ti169 2.55"}, "bader_charges_e": {"N163": -1.46, "H164": 0.39, "Ti169": 2.1, "N171": -1.09}, "gap_eV": {"r²SCAN+rVV10": 3.05, "HSE06-D3(BJ)": 3.74}, "dipole_e_Å": 0.22}, {"state": "the surface after the step", "is": "a minimum", "lengths_Å": {"Ti169–N163": 1.91}, "stiff_vibrations_per_cm": [3423], "bonded_neighbours_Å": {"N163": "H165 1.02, Ti169 1.91, Hf159 2.07", "Ti169": "N163 1.91, N198 1.91, N180 1.92, N189 1.92"}, "bader_charges_e": {"N163": -1.49, "Ti169": 2.08}, "gap_eV": {"r²SCAN+rVV10": 3.5, "HSE06-D3(BJ)": 4.21}, "band_edges_from_the_vacuum_eV": {"r²SCAN+rVV10": {"highest_filled": -4.67, "lowest_empty": -1.17}, "HSE06-D3(BJ)": {"highest_filled": -5.28, "lowest_empty": -1.07}}, "dipole_e_Å": 0.36}, {"state": "the leaving gas", "is": "a molecule of C₂H₇N", "lengths_Å": {"H164–N171": 1.01}, "bonded_neighbours_Å": {"H164": "N171 1.01", "N171": "H164 1.01, C170 1.45, C172 1.45"}, "bader_charges_e": {"H164": 0.34, "N171": -1.03}, "homo_lumo_gap_eV": {"r²SCAN+rVV10": 5.15, "HSE06-D3(BJ)": 5.6}}]}, "structures": {"about": "Positions in Å of the reacting groups and the atoms that hold them, with the vacuum along +z. The slab is periodic in its plane, so two bonded atoms may be printed a cell apart. The minima and saddles are r²SCAN+rVV10's.", "the path's start": "Hf159 -0.43 9.67 15.16; N163 -0.30 7.67 16.02; H164 0.47 7.17 15.58; H165 -1.12 7.11 15.84; Ti169 0.15 7.38 18.11; C170 2.81 6.68 16.75; N171 2.11 7.60 17.60; C172 2.99 8.68 17.96; H173 3.24 7.16 15.85; H174 3.68 6.23 17.27; H175 2.16 5.86 16.43; H176 3.87 8.31 18.53; H177 2.48 9.42 18.56; H178 3.42 9.19 17.07; C179 -3.00 7.13 17.38; N180 -1.88 7.28 18.27; C181 -2.40 7.20 19.63; H182 -3.61 8.05 17.29; H183 -2.70 6.82 16.37; H184 -3.69 6.34 17.73; H185 -1.59 7.31 20.36; H186 -2.89 6.23 19.81; H187 -3.15 7.98 19.84; C188 1.61 4.91 19.07; N189 0.42 5.49 18.48; C190 -0.59 4.46 18.33; H191 2.38 5.67 19.20; H192 2.02 4.10 18.45; H193 1.39 4.47 20.06; H194 -1.50 4.87 17.88; H195 -0.23 3.64 17.69; H196 -0.86 4.00 19.29; C197 -0.45 9.80 19.74; N198 0.34 8.60 19.59; C199 1.21 8.37 20.71; H200 -1.14 9.90 18.91; H201 -1.03 9.78 20.67; H202 0.19 10.70 19.78; H203 1.83 7.48 20.56; H204 1.90 9.22 20.88; H205 0.65 8.24 21.65", "the saddle": "Hf159 -0.42 9.67 15.19; N163 -0.18 7.82 16.16; H164 0.98 7.90 16.60; H165 -0.14 7.06 15.47; Ti169 -0.15 6.95 18.05; C170 2.83 6.69 16.65; N171 1.97 7.51 17.47; C172 2.76 8.48 18.20; H173 3.48 7.28 15.98; H174 3.52 6.06 17.25; H175 2.23 6.03 16.03; H176 3.43 8.00 18.94; H177 2.11 9.17 18.74; H178 3.42 9.07 17.54; C179 -2.93 6.44 17.01; N180 -2.10 6.77 18.13; C181 -2.91 6.87 19.33; H182 -3.71 7.21 16.83; H183 -2.35 6.32 16.10; H184 -3.48 5.49 17.18; H185 -2.29 7.11 20.19; H186 -3.44 5.92 19.54; H187 -3.68 7.65 19.23; C188 1.54 4.57 18.62; N189 0.31 5.07 18.06; C190 -0.59 3.97 17.78; H191 2.20 5.40 18.90; H192 2.09 3.93 17.92; H193 1.35 3.97 19.52; H194 -1.50 4.32 17.30; H195 -0.12 3.23 17.11; H196 -0.87 3.43 18.70; C197 -0.52 9.23 19.72; N198 0.04 7.90 19.68; C199 0.78 7.55 20.87; H200 -1.04 9.45 18.78; H201 -1.24 9.34 20.54; H202 0.26 10.00 19.86; H203 1.18 6.54 20.79; H204 1.62 8.24 21.05; H205 0.13 7.59 21.76", "the path's end": "Hf159 -0.38 9.57 15.21; N163 -0.26 7.73 16.14; H164 1.74 8.50 17.07; H165 0.24 7.05 15.57; Ti169 -0.22 7.07 17.94; C170 3.04 6.98 16.72; N171 2.21 7.78 17.61; C172 3.02 8.44 18.64; H173 3.80 7.57 16.18; H174 3.57 6.21 17.29; H175 2.41 6.47 15.99; H176 3.41 7.70 19.34; H177 2.39 9.14 19.18; H178 3.87 8.98 18.21; C179 -3.00 6.37 17.06; N180 -2.14 6.77 18.14; C181 -2.87 6.79 19.38; H182 -3.85 7.07 16.93; H183 -2.44 6.33 16.12; H184 -3.45 5.38 17.23; H185 -2.23 7.09 20.20; H186 -3.30 5.80 19.62; H187 -3.72 7.50 19.33; C188 1.62 4.80 18.71; N189 0.43 5.22 18.00; C190 -0.41 4.08 17.70; H191 2.22 5.66 19.01; H192 2.25 4.14 18.08; H193 1.37 4.23 19.62; H194 -1.27 4.37 17.11; H195 0.15 3.33 17.12; H196 -0.76 3.58 18.61; C197 -0.75 9.49 19.58; N198 -0.08 8.21 19.49; C199 0.51 7.81 20.74; H200 -1.24 9.73 18.63; H201 -1.52 9.50 20.37; H202 -0.04 10.30 19.81; H203 1.02 6.85 20.64; H204 1.25 8.54 21.10; H205 -0.24 7.70 21.53"}, "notes_on_the_results": {"doubts": ["The prepared surface is metastable. A lowest product may gain by that same move."]}, "run_times": ["search for the lowest product with the learned potential PET-MAD and D3(BJ), 5 runs (164 to 205 atoms): 511 to 1,324 s each on 16 vCPUs (AMD EPYC, Intel Xeon).", "first guesses at the step's saddles with the learned potential PET-MAD and D3(BJ), 5 runs (164 to 205 atoms): 559 to 988 s each on 16 vCPUs (AMD EPYC).", "relaxations with a learned potential, and not DFT, 6 runs (162 to 205 atoms): 35 to 75 s each on one shared H100.", "checks of the proposed structures with the learned potential PET-MAD and D3(BJ), 6 runs (164 to 205 atoms): 43 to 1,882 s each on 8 vCPUs (AMD EPYC, Intel Xeon).", "r²SCAN+rVV10 relaxation in our DFT code, with the learned potential PET-MAD choosing the steps, 30 runs (159 to 205 atoms): 32 to 211 s each on 16 vCPUs (AMD EPYC, Intel Xeon).", "r²SCAN+rVV10 single point in our DFT code, with a search for lower electronic states, 33 runs (159 to 205 atoms): 38 to 577 s each on 16 vCPUs (AMD EPYC, AMD EPYC 9755, Intel Xeon, Intel Xeon 6975P-C).", "r²SCAN+rVV10 relaxation of a molecule in our DFT code, with the learned potential PET-MAD choosing the steps, 4 runs (4 to 10 atoms): 14 to 38 s each on 8 vCPUs (AMD EPYC, Intel Xeon).", "r²SCAN+rVV10 single point of a molecule in our DFT code, with a search for lower electronic states, 4 runs (4 to 10 atoms): 14 to 28 s each on 8 vCPUs (AMD EPYC).", "search for the step's paths with the learned potential PET-MAD and D3(BJ) (205 atoms): 11,568 s on 16 vCPUs (AMD EPYC).", "searches for saddles and their ends with a learned potential, and not DFT, 3 runs (205 atoms): 39 to 422 s each on one shared H100.", "turning groups about their bonds, with no energies: 6 s on 4 vCPUs (AMD EPYC).", "r²SCAN+rVV10 relaxation of a molecule in our DFT code, with the learned potential PET-MAD choosing the steps (37 atoms): 38 s on 16 vCPUs (AMD EPYC).", "r²SCAN+rVV10 single point of a molecule in our DFT code, with a search for lower electronic states (37 atoms): 40 s on 16 vCPUs (AMD EPYC).", "r²SCAN+rVV10 search for saddles and their ends in our DFT code, with the learned potential PET-MAD choosing the steps (205 atoms): 2,362 s on 16 vCPUs (Intel Xeon).", "relaxations with the learned potential PET-MAD and D3(BJ) (195 atoms): 332 s on 16 vCPUs (Intel Xeon).", "rev-vdW-DF2 single point in our DFT code, with a search for lower electronic states, 2 runs (168 to 195 atoms): 43 to 79 s each on 16 vCPUs (AMD EPYC, Intel Xeon).", "RPBE single point in our DFT code, with a search for lower electronic states, 2 runs (168 to 195 atoms): 39 to 42 s each on 16 vCPUs (AMD EPYC, Intel Xeon).", "HSE06-D3(BJ) single point in our DFT code, with a search for lower electronic states (195 atoms): 18 s on one H100.", "ωB97M-V single point in our DFT code, with a search for lower electronic states (195 atoms): 39 s on one H100.", "rev-vdW-DF2 single point of a molecule in our DFT code, with a search for lower electronic states (37 atoms): 34 s on 16 vCPUs (AMD EPYC).", "RPBE single point of a molecule in our DFT code, with a search for lower electronic states (37 atoms): 15 s on 16 vCPUs (AMD EPYC).", "HSE06-D3(BJ) single point of a molecule in our DFT code, with a search for lower electronic states (37 atoms): 10 s on one H200.", "ωB97M-V single point of a molecule in our DFT code, with a search for lower electronic states (37 atoms): 20 s on one H200.", "rev-vdW-DF2 single point of a molecule in our DFT code, with a search for lower electronic states (10 atoms): 19 s on 8 vCPUs (Intel Xeon).", "RPBE single point of a molecule in our DFT code, with a search for lower electronic states (10 atoms): 12 s on 8 vCPUs (Intel Xeon).", "HSE06-D3(BJ) single point of a molecule in our DFT code, with a search for lower electronic states (10 atoms): 25 s on 8 vCPUs (Intel Xeon).", "ωB97M-V single point of a molecule in our DFT code, with a search for lower electronic states (10 atoms): 70 s on 8 vCPUs (Intel Xeon).", "HSE06-D3(BJ) single point in our DFT code, with a search for lower electronic states (168 atoms): 414 s on 16 vCPUs (Intel Xeon).", "ωB97M-V single point in our DFT code, with a search for lower electronic states (168 atoms): 519 s on 16 vCPUs (AMD EPYC 9R45).", "rev-vdW-DF2 single points on 4 structures in our DFT code, with a search for lower electronic states (205 atoms): 338 s on 16 vCPUs (Intel Xeon).", "RPBE single points on 4 structures in our DFT code, with a search for lower electronic states (205 atoms): 334 s on 16 vCPUs (Intel Xeon).", "HSE06-D3(BJ) single points on 4 structures in our DFT code, with a search for lower electronic states (205 atoms): 1,716 s on 16 vCPUs (Intel Xeon 6975P-C).", "ωB97M-V single points on 4 structures in our DFT code, with a search for lower electronic states (205 atoms): 10,406 s on 16 vCPUs (Intel Xeon).", "r²SCAN+rVV10 force constants by finite differences in our DFT code, 6 runs (37 to 205 atoms): 417 to 1,848 s each on 16 vCPUs (AMD EPYC, Intel Xeon).", "r²SCAN+rVV10 force constants by finite differences in our DFT code (10 atoms): 259 s on 8 vCPUs (Intel Xeon)."]}